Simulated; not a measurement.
{"formula": "Cu3NbSe2S2", "space_group": "Cmm2", "property": "point defect", "of": {"defect": "S on Se's site"}, "method": {"name": "r²SCAN supercell at one k-point, searched from several starting structures in PBEsol, corrected for its size, and set against HSE06's band edges", "program": "VASP 6.6.1, with our DFT code for the band edges and the permittivity, and pydefect 0.10.1 for the correction"}, "notes": ["Charges from +2 to −2 were calculated, in a supercell of 48 atoms whose images lie 9.8 Å apart. There, at one mean-value k-point, away from Γ, VASP relaxed 15 defect structures with PBEsol, and then, with r²SCAN, the best at each charge that the defect held. A relaxation stops, often at its first step in the second functional, once it is predicted to gain under 4 meV more in the first or 8 meV in the second, and that gain is counted. One that runs out of steps may have up to 50 meV left. The size correction (after Kumagai and Oba) uses a static permittivity of 6.8 to 6.9 by axis.", "An electron that might trap itself beside it wasn't sought. Only the nearest neighbours are listed, so longer bonds may be left out.", "The remaining notes are on the crystal's structure and ground state.", "r²SCAN puts Cu's and Ag's filled d levels too high, so such a compound's gap is typically 0.6 to 1.1 eV too narrow, and can close."], "structure": {"cell": {"a": 7.763, "b": 8.004, "c": 5.568}, "sites": [["Cu", "2a", 0, 0, 0], ["Cu", "4c", 0.25, 0.25, 0.4815], ["Nb", "2a", 0, 0, 0.4952], ["Se", "4d", 0.2585, 0, 0.7445], ["S", "4e", 0, 0.2344, 0.2519]], "relaxed_in": "r²SCAN", "starting_structure": "a calculated one from the Materials Project"}, "values": {"host_band_gap_eV": 2.32, "stable_charges": [0], "transition_levels": [], "formation_energy_with_fermi_level_at_valence_band_top_eV": {"0": -0.01}, "formation_energy_with_fermi_level_in_mid_gap_eV": -0.01, "growth_for_these_energies": {"favours_the_defect": "most", "chemical_potentials_from_elements_at_0_K_eV": {"S": -0.48, "Se": -0.27}, "in_equilibrium_with": ["solid Cu₃NbSeS₃ from OQMD"]}, "opposite_growth": {"chemical_potentials_from_elements_at_0_K_eV": {"S": -0.22, "Se": 0.0}, "in_equilibrium_with": ["solid Cu₃NbSe₃S from OQMD"], "adds_to_formation_energy_eV": 0.01}}, "ground_state": {"method": "r²SCAN", "program": "our DFT code", "energy_above_hull_meV_per_atom": 0, "magnetic_order": "none"}, "notes_on_the_results": {"notes": ["Aligned by the mean electrostatic potential, HSE06's valence-band top lies 0.52 eV below r²SCAN's, and its conduction-band bottom 0.17 eV above r²SCAN's, whose gap is 1.63 eV with the supercell's settings. Unless it is said below, a deep level stays put while those edges move, so its depth changes by that edge's shift.", "The defect is neutral at every Fermi level, with no level in the gap.", "At a charge of 0, it has 1 Nb at 2.32 Å and 3 Cu at 2.37 Å, where Se had 1 Nb at 2.44 Å and 3 Cu at 2.47 Å.", "When neutral it costs about nothing, so it mixes freely with the host."], "on_the_method": {"known_error": "This sort of defect wasn't checked systematically, but donors' levels deeper than 0.1 eV were 0.4 eV from measured ones on average, and anion vacancies' 0.6 eV; formation energies were 0.5 eV off for Schottky and Frenkel pairs, nearly all in halides, and a like calculation of neutral oxygen vacancies was 0.8 eV off."}}, "run_times": {"this_property": ["Our DFT code, r²SCAN single point (8 atoms, 48 k-points): 9 s on 4 vCPUs (AMD EPYC).", "Our DFT code, HSE06 single point with band energies (8 atoms, 54 k-points, bands at 7 k-points): 76 s on 16 vCPUs (AMD EPYC).", "Our DFT code, r²SCAN single point with band energies (8 atoms, 108 k-points, bands at 4 k-points): 10 s on 4 vCPUs (AMD EPYC).", "Our DFT code, r²SCAN DFPT Γ-point phonons, permittivity and Born charges with their ground state (8 atoms, 96 k-points, further k-points of its own for the field's response): 42 s on 16 vCPUs (AMD EPYC).", "pydefect, finite-size charge corrections, 12 runs: 2 to 3 s each on 4 vCPUs, summing to 27 s.", "Its runs, timed or not, include those on the perfect crystal, and any on an element, but not those behind its hull of competing phases."]}}